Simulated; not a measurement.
{"formula": "CoPdO2", "space_group": "R-3m", "property": "the elastic constants, and the bulk, shear and Young's moduli, in a hybrid", "method": {"name": "small strains in a hybrid, starting from the crystal as relaxed in HSEsol", "program": "dft", "run_in": "HSEsol", "as_run": ["The DFT code strained the relaxed crystal in HSEsol. Its stresses are corrected for a coarse k-mesh by runs of r²SCAN. r²SCAN has next to no gap there, so that correction is rough."], "by_quantity": ["bulk modulus: HSEsol, Hill's mean"], "in_general": "The crystal is strained slightly along each independent direction, in the hybrid that relaxed it and its own magnetic order. Each cell's atoms are relaxed on a coarse k-mesh, and r²SCAN's change of stress on a fine one corrects for that, except in a magnetic or correlated insulator, or where a strain nearly closes r²SCAN's gap. The moduli are Hill's means at 0 K. The DFT code relaxes the crystal and each strained cell's atoms, and gives the stresses. Our own scripts combine them and fit the constants.", "caveats": ["Those differ slightly, which adds to the error of any difference between the runs, and can by itself fail a check."]}, "caution": "Some of these results are doubtful; see the notes after them.", "structure": {"cell": {"a": 2.798, "c": 17.47}, "sites": [["Co", "3a", 0, 0, 0], ["Pd", "3b", 0, 0, 0.5], ["O", "6c", 0, 0, 0.3875]], "relaxed_in": "HSEsol", "starting_structure": "a calculated one from the Materials Project"}, "values": {"bulk_modulus_in_GPa": 256, "shear_modulus_in_GPa": 109, "Young's_modulus_in_GPa": 287}, "notes_on_the_results": {"notes": ["The DFT code strained the relaxed crystal in HSEsol. Its stresses are corrected for a coarse k-mesh by runs of r²SCAN. r²SCAN has next to no gap there, so that correction is rough.", "Elastic constants in GPa (atoms relaxed under strains of about 2%, x along a and y in the plane of a and b): C₁₁ = 386, C₁₂ = 148, C₁₃ = 152, C₃₃ = 701, C₄₄ = 69.9, C₁₄ = −6.4.", "A polycrystal, by Hill's mean: bulk modulus 256 GPa, shear modulus 109 GPa, Young's modulus 287 GPa, Poisson's ratio 0.31.", "With 1,323 k-points on the coarse mesh in place of 784, the bulk and shear moduli are 256 and 112 GPa, and single strains' stiffnesses move by up to 6%.", "Held at the hybrid's lattice and not its own, and with its atoms relaxed, r²SCAN gives a bulk modulus of 271 GPa and a shear modulus of 97.4 GPa."], "on_the_method": {"caveats": ["With 1,323 k-points on the coarse mesh in place of 784, the bulk and shear moduli are 256 and 112 GPa, and single strains' stiffnesses move by up to 6%."]}}, "run_times": {"this_calculation": ["r²SCAN relaxation in a fixed cell for the elastic constants, 5 runs (4 atoms, 26×26×26 k-mesh): from 45 s (3 steps) to 6.3 min (4 steps) on 16 vCPUs, summing to 11 min.", "HSEsol relaxation in a fixed cell for the elastic constants, 4 runs (4 atoms, 784 k-points, 3 steps): 2.2 to 3.2 min each on 16 vCPUs, summing to 11 min.", "r²SCAN single point for the elastic constants, 8 runs (4 atoms): from 13 s (784 k-points) to 20 s (1,323 k-points) on 4 vCPUs (AMD EPYC), summing to 2.2 min.", "r²SCAN single point for the elastic constants, 4 runs (4 atoms, 26×26×26 k-mesh): 20 to 41 s each on 16 vCPUs, summing to 2.1 min.", "HSEsol single point for the elastic constants, 4 runs (4 atoms, 1,323 k-points): 2.2 to 3.2 min each on 16 vCPUs, summing to 10 min.", "Together these used 9.5 vCPU-hours."]}}